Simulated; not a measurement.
{"formula": "Hf2MoAu", "space_group": "P4/mmm", "property": "relaxed structure and formation energy", "method": {"name": "r²SCAN", "program": "our DFT code", "known_error": "On alloys and other crystals with few anions or none in our tests, it missed measured formation enthalpies by 0.05 eV per atom and volumes by 1.5% on average. Its competing phases and elements may have used any of our builds. Put on one zero, their energies agreed within 0.13 meV per atom in nine of ten, but about one magnetic run in fifty ended in another state."}, "notes": ["A learned potential took the relaxation's first steps, and DFT finished it. No distortion of lower symmetry was looked for, except any that an order of spins or orbitals brings, so the crystal may be unstable against one.", "The values with spin–orbit coupling rest on a further run, with no atom moved. All the others leave it out. In our tests on six compounds, our DFT code and VASP differed by 0.01 eV per atom on average in the coupling's effect on the formation energy.", "The hull is built from a list of measured and predicted phases of these elements, in the same method. Most of those were relaxed by a learned potential and then loosely by DFT, which in a few left the potential's cell as it was.", "In our tests the cohesive energies of 22 transition metals missed by 0.4 eV per atom on average, and a compound carries its elements' errors in proportion.", "The states at the Fermi level are averaged over about 0.1 eV.", "The formation energy is relative to hcp Hf, bcc Mo and fcc Au.", "Our list of phases has no other structure of this formula, so none was compared."], "structure": {"cell": {"a": 3.383, "c": 6.543}, "sites": [["Hf", "2g", 0, 0, 0.2351], ["Mo", "1c", 0.5, 0.5, 0], ["Au", "1d", 0.5, 0.5, 0.5]], "relaxed_in": "r²SCAN", "before_relaxation": {"source": "a calculated one from the Open Quantum Materials Database", "space_group": "P4/mmm", "cell": {"a": 3.392, "c": 6.545}, "sites": [["Hf", "2g", 0, 0, 0.2349], ["Mo", "1c", 0.5, 0.5, 0], ["Au", "1d", 0.5, 0.5, 0.5]]}}, "values": {"formation_energy_eV_per_atom": -0.385, "energy_above_hull_meV_per_atom": 0, "cohesive_energy_eV_per_atom": 5.83, "band_gap_eV": 0.0, "states_at_fermi_level_per_eV_per_atom": 0.72, "unenhanced_sommerfeld_coefficient_mJ_per_K2_per_mol_of_atoms": 1.71, "density_g_per_cm3": 14.41, "volume_Å3_per_atom": 18.72, "magnetic_order": "none", "formation_energy_with_spin_orbit_eV_per_atom": -0.404, "band_gap_with_spin_orbit_eV": 0.0, "states_at_fermi_level_with_spin_orbit_per_eV_per_atom": 0.73, "dimensions_of_bonding": 3, "is_polar": false, "nearest_neighbours_Å": {"Hf–Mo": 2.84, "Hf–Au": 2.95}, "neighbours": {"Hf": "4 Mo at 2.84 Å, 4 Au at 2.95 Å and 6 Hf (1 at 3.08, 4 at 3.38 and 1 at 3.47 Å)", "Mo": "8 Hf at 2.84 Å and 2 Au at 3.27 Å", "Au": "8 Hf at 2.95 Å, 2 Mo at 3.27 Å and 4 Au at 3.38 Å"}, "shortest_distances_of_other_pairs_Å": {"Mo–Mo": 3.38}, "lowest_mixture_of_other_formulas": [{"formula": "Hf2Au", "space_group": "I4/mmm", "share_of_atoms": 0.375, "formation_energy_eV_per_atom": -0.461, "structure_is_from": "the Materials Project"}, {"formula": "HfMo2", "space_group": "Fd-3m", "share_of_atoms": 0.375, "formation_energy_eV_per_atom": -0.166, "structure_is_from": "the Materials Project"}, {"formula": "HfAu", "space_group": "P4/nmm", "share_of_atoms": 0.25, "formation_energy_eV_per_atom": -0.584, "structure_is_from": "the Materials Project"}], "energy_above_that_mixture_meV_per_atom": -4}, "notes_on_the_results": {"notes": ["The relaxed crystal is itself among the listed phases, one from OQMD.", "No lower state came from starting with parallel or opposed spins."]}, "run_times": {"relaxation_and_ground_state": ["The learned potential PET-MAD, first guess at the structure, which DFT may not use (4 atoms): 16 s on 4 vCPUs (AMD EPYC).", "Our DFT code, r²SCAN single point, 11 runs: from 5 s (4 atoms, 432 k-points, light settings) to 23 s (8 atoms, 256 k-points, spin-polarised, light settings) on 4 vCPUs (AMD EPYC), summing to 2.0 min.", "Our DFT code, r²SCAN relaxation (4 atoms, 486 k-points, 4 steps): 8 s on 4 vCPUs (AMD EPYC).", "Our DFT code, r²SCAN relaxation (4 atoms, 2,744 k-points, 4 steps): 12 s on 16 vCPUs (AMD EPYC).", "Our DFT code, r²SCAN single point with band energies (4 atoms, 576 k-points, bands at 270 k-points): 14 s on 4 vCPUs (AMD EPYC).", "Our DFT code, r²SCAN single point with density of states (4 atoms, 1,728 k-points): 15 s on 4 vCPUs (AMD EPYC).", "Our DFT code, r²SCAN+SOC single point with density of states (4 atoms, 1,728 k-points): 16 s on 16 vCPUs (AMD EPYC).", "Together these used 19 vCPU-minutes."]}}